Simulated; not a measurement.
{"formula": "TlMnCl3", "space_group": "Pm-3m", "property": "phonon spectrum", "method": {"name": "harmonic phonons by finite displacements in r²SCAN+U+rVV10", "program": "Our DFT code for the forces and phonopy 4.13 for the interpolation, with our own scripts for the force constants and sums", "known_error": "In our tests of r²SCAN, 11 of 136 crystals with a measured structure had an imaginary mode, and in 7 crystals whose lowest mode was at 20i to 73i cm⁻¹, VASP's lay within 9 cm⁻¹ of it."}, "notes": ["The force constants are from frozen waves at 6 distinct wavevectors, on a superlattice that is at least 17 Å across.", "The LO–TO splitting is from Born charges and ε∞ found by perturbation theory in our DFT code with PBEsol+U, on the crystal as relaxed in PBEsol+U, with a U of 3.9 eV on Mn, so the longitudinal modes and the highest frequency are less sure than the rest.", "The optical frequencies at Γ are without the shift of the longitudinal modes.", "The zone's boundary is listed only where a wave doubles the cell.", "The dispersion's lines are in the reciprocal axes of the conventional cell, and run from Γ up to the wave that doubles the primitive cell. A point with * is interpolated, which is least sure for the lowest branches, and can make a real mode imaginary. At ζ = 0 the longitudinal modes have their shift for that direction.", "A negative frequency is an imaginary one.", "The vibrations are calculated without spin–orbit coupling, which can shift them with such heavy atoms.", "The remaining notes are on the crystal's structure and ground state.", "A real form can lie above another if it is made at high pressure or temperature. DFT can also misrank two forms, as r²SCAN puts rutile above anatase, and hcp Co above bcc.", "In our tests on five chlorides and bromides, the gap in r²SCAN with a U was up to 1.5 eV too narrow.", "With spin–orbit coupling a gap in r²SCAN+U+rVV10 is usually too narrow, so it needn't be nearer the real one than the gap without.", "r²SCAN+U+rVV10 can choose the wrong magnetic order, or give one to a crystal that really has none."], "caution": "Some of these results are doubtful; see the notes after them.", "structure": {"cell": {"a": 4.989}, "sites": [["Tl", "1a", 0, 0, 0], ["Mn", "1b", 0.5, 0.5, 0.5], ["Cl", "3c", 0, 0.5, 0.5]], "relaxed_in": "r²SCAN+U+rVV10 (U = 1.7 eV on Mn)", "starting_structure": "a calculated one from the Materials Project"}, "values": {"has_imaginary_modes": true, "most_imaginary_frequency_cm-1": -49, "most_imaginary_at": "R", "highest_frequency_cm-1": 317, "optical_frequencies_at_gamma_cm-1": [27, 27, 27, 88, 88, 88, 102, 102, 102, 271, 271, 271], "highest_longitudinal_frequency_at_gamma_cm-1": 304, "frequencies_at_zone_boundary_cm-1": {"R": [-49, -49, -49, 23, 23, 23, 135, 135, 135, 191, 191, 194, 194, 194, 317], "M": [-47, 22, 26, 26, 91, 95, 95, 101, 101, 152, 191, 191, 193, 266, 296], "X": [20, 20, 46, 60, 60, 92, 95, 95, 104, 104, 122, 198, 266, 268, 268]}, "dispersion_cm-1": {"(ζ, 0, 0)": {"ζ = 0": [0, 0, 0, 27, 27, 51, 88, 88, 88, 102, 102, 149, 271, 271, 304], "ζ = 1/8*": [13, 13, 26, 32, 32, 68, 89, 89, 89, 102, 102, 151, 271, 271, 302], "ζ = 1/4*": [18, 18, 37, 45, 45, 90, 92, 92, 99, 103, 103, 162, 270, 270, 292], "ζ = 3/8*": [20, 20, 44, 56, 56, 92, 94, 94, 104, 104, 117, 184, 269, 269, 277], "ζ = 1/2": [20, 20, 46, 60, 60, 92, 95, 95, 104, 104, 122, 198, 266, 268, 268]}, "(ζ, ζ, 0)": {"ζ = 0": [0, 0, 0, 27, 27, 51, 88, 88, 88, 102, 102, 149, 271, 271, 304], "ζ = 1/8*": [16, 17, 31, 38, 41, 72, 84, 90, 95, 103, 111, 152, 263, 270, 305], "ζ = 1/4": [20, 23, 34, 45, 62, 81, 95, 96, 103, 121, 140, 163, 241, 268, 304], "ζ = 3/8*": [-25, 21, 26, 30, 82, 89, 97, 99, 102, 145, 171, 180, 213, 266, 299], "ζ = 1/2": [-47, 22, 26, 26, 91, 95, 95, 101, 101, 152, 191, 191, 193, 266, 296]}, "(ζ, ζ, ζ)": {"ζ = 0": [0, 0, 0, 27, 27, 51, 88, 88, 88, 102, 102, 149, 271, 271, 304], "ζ = 1/8*": [18, 18, 32, 44, 44, 78, 80, 95, 95, 112, 112, 153, 262, 262, 308], "ζ = 1/4*": [22, 22, 32, 47, 47, 55, 115, 115, 126, 141, 141, 161, 239, 239, 315], "ζ = 3/8*": [-27, -21, -21, 24, 24, 26, 130, 130, 138, 173, 173, 181, 212, 212, 317], "ζ = 1/2": [-49, -49, -49, 23, 23, 23, 135, 135, 135, 191, 191, 194, 194, 194, 317]}}, "density_of_states": {"bin_width_cm-1": 20, "percent_of_modes": [2, 20, 6, 7, 8, 12, 8, 5, 4, 5, 2, 3, 4, 4, 2, 5], "percent_imaginary": 2.6}, "mean_frequency_cm-1": null, "zero_point_energy_meV_per_atom": null, "vibrational_entropy_J_per_K_mol_atoms": null, "isochoric_heat_capacity_J_per_K_mol_atoms": null}, "ground_state": {"method": "r²SCAN+U+rVV10", "program": "our DFT code", "energy_above_hull_meV_per_atom": 16, "magnetic_order": "antiferromagnetic"}, "notes_on_the_results": {"notes": ["There are imaginary modes at 2 of the 6 wavevectors that were calculated. The lowest calculated mode is 49i cm⁻¹ at R. It has 100% of its kinetic energy on Cl. Cl moves furthest. So the crystal would distort at 0 K, unless zero-point motion prevents it. Heat can make such a structure stable, which harmonic phonons can't show.", "The sums over the modes don't count as values, since they need every mode to be real. With every imaginary mode, which is 2.6% of all, taken as a real one of the same size, the sums over the zone give a mean frequency of 121 cm⁻¹, a zero-point energy of 22.5 meV per atom, and at 298 K an entropy of 46.8 and a heat capacity of 23.9 J/(K·mol of atoms).", "The forces are those of its calculated antiferromagnetic order at 0 K.", "The remaining notes are on the crystal's structure and ground state.", "The crystal lies 16 meV per atom above another structure of this formula, one from the Materials Project in space group Pnma."]}, "run_times": {"this_property": ["Our DFT code, r²SCAN+U+rVV10 single point (10 atoms, 4×4×4 k-mesh, spin-polarised): 13 s on 4 vCPUs (AMD EPYC).", "Our DFT code, r²SCAN+U+rVV10 single point, 15 runs (spin-polarised): from 8 s (10 atoms, 4×4×4 k-mesh) to 28 s (40 atoms, 16 k-points) on 16 vCPUs (AMD EPYC), summing to 4.0 min.", "Our DFT code, PBEsol+U single point (10 atoms, 4×4×4 k-mesh, spin-polarised): 7 s on 4 vCPUs (AMD EPYC).", "Our DFT code, PBEsol+U relaxation (10 atoms, 4×4×4 k-mesh, spin-polarised, 4 steps): 9 s on 4 vCPUs (AMD EPYC).", "Our DFT code, PBEsol+U relaxation (10 atoms, 6×6×6 k-mesh, spin-polarised, 2 steps): 4 s on 16 vCPUs (AMD EPYC).", "Our DFT code, PBEsol+U single point with band energies, 2 runs (10 atoms, 6×6×6 k-mesh, spin-polarised): 10 s (bands at 6 k-points) and 13 s (bands at 20 k-points) on 4 vCPUs (AMD EPYC).", "Our DFT code, PBEsol+U DFPT permittivity and Born charges with their ground state (10 atoms, 4×4×4 k-mesh, further k-points of its own for the field's response, spin-polarised): 11 s on 16 vCPUs (AMD EPYC).", "phonopy, phonon spectrum and thermal properties from given force constants (5 atoms): 3 s on 4 vCPUs (AMD EPYC).", "phonopy, phonon density of states from given force constants (5 atoms): 3 s on 4 vCPUs (AMD EPYC).", "phonopy, phonon dispersion from given force constants (5 atoms): 2 s on 4 vCPUs (AMD EPYC).", "Together these used 73 vCPU-minutes."]}}